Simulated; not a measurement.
{"formula": "Mg2VN3", "space_group": "C2/c", "property": "large polarons", "method": {"name": "r²SCAN, by Fröhlich's model and Feynman's solution of it, from the band masses, the Born charges and the vibrations at Γ", "program": "dft", "known_error": "In our tests on six simple semiconductors and halides, the electrons' coupling lay within 20% of the value that follows from measurements in five (listed by Devreese, arXiv:cond-mat/0004497) and was half of it in CuCl (whose measured phonon we took from memory), and holes, edges of d or f bands and compounds of Pb, Bi or Po weren't tested."}, "notes": ["Masses are in electron masses, at the polar phonons' energy from each band edge, and α is the Fröhlich coupling. The model leaves out short-range forces, which can trap a carrier whatever its α.", "Here k is in the reciprocal vectors of the cell that is given."], "caution": "Some of these results are doubtful; see the notes after them.", "structure": {"cell": {"a": 9.304, "b": 5.967, "c": 5.461, "beta": 118.22}, "sites": [["Mg", "8f", 0.1669, 0.0834, 0.0819], ["V", "4e", 0, 0.4157, 0.25], ["N", "4e", 0, 0.117, 0.25], ["N", "8f", 0.1505, 0.4347, 0.0602]], "relaxed_in": "r²SCAN", "starting_structure": "a guess, made by putting other elements into another crystal's structure, and relaxing or resizing it with learned potentials"}, "values": {"electron_frohlich_coupling": null, "electron_polaron_binding_meV": null, "electron_polaron_mass_m_e": null, "hole_frohlich_coupling": null, "hole_polaron_binding_meV": null, "hole_polaron_mass_m_e": null, "mean_longitudinal_polar_phonon_meV": null}, "ground_state": {"method": "r²SCAN", "program": "dft", "energy_above_hull_meV_per_atom": 21, "magnetic_order": "none"}, "notes_on_the_results": {"notes": ["A vibration at Γ is imaginary, at 245i cm⁻¹, so the crystal would distort. That vibration's kinetic energy is 54% V and 39% N.", "ε∞ is 7.78. What follows is for the undistorted crystal, and leaves out any vibration that stays imaginary with the long wave's own field. By the others, 1/ε∞ − 1/ε₀, as a mean over directions, is 0.204, which is over 1/ε∞, as it can be only in an unstable crystal. The longitudinal polar modes that screen most lie between 4 and 103 meV. One mean stands for them only roughly. Of all this, only ε∞ counts as a value.", "Electrons, at a point near k = (0.58, 0, −0.25): the conductivity mass is 1.1, and α uses ⟨√m⟩² = 1.2. Summed over the polar modes, α is 6.31, and with a mean phonon of 22 meV the length √(ħ/2mω) is 12.1 Å. The polaron is bound by 156 meV, and its mass is 37. With the band's anisotropy, the coupling is taken to add to the polaron's mass as α = 8.13 would in a round band. By direction and band, the masses run from about 0.59 to 2.8 or more, so one mass stands for them only roughly. The polaron's binding and mass are unsure, since so strongly coupled a carrier may well trap itself and hop, which a large polaron's model doesn't describe. None of these numbers for the electrons counts as a value, since the crystal would distort.", "Holes, at Γ: the conductivity mass is 0.51, and α uses ⟨√m⟩² = 0.54. Summed over the polar modes, α is 4.28, and with a mean phonon of 22 meV the length √(ħ/2mω) is 17.8 Å. The polaron is bound by 100 meV, and its mass is 2.4. With the band's anisotropy, the coupling is taken to add to the polaron's mass as α = 5.31 would in a round band. By direction and band, the masses run from about 0.32 to 1.1 or more, so one mass stands for them only roughly. None of these numbers for the holes counts as a value, since the crystal would distort.", "With so narrow a calculated gap, ε∞ and a light band's mass can be far off, and the polarons' values with them.", "The remaining notes are on the crystal's structure and ground state.", "The crystal lies 21 meV per atom above another structure of this formula, one from the Materials Project in space group Cmc2_1.", "At its size, the gap in r²SCAN is typically 20 to 40% too narrow, by our tests, and can be under half the real one."]}, "run_times": {"this_property": ["r²SCAN DFPT Γ-point phonons, permittivity and Born charges with their ground state (12 atoms, 180 k-points, further k-points of its own for the field's response): 72 s on 16 vCPUs (Intel Xeon).", "r²SCAN single point with band energies, 2 runs (12 atoms, 180 k-points): 5 s (bands at 105 k-points) and 13 s (bands at 196 k-points) on 16 vCPUs (Intel Xeon).", "r²SCAN single point with band energies (12 atoms, 180 k-points, bands at 1 k-point): 14 s on 4 vCPUs (Intel Xeon).", "Together these used 25 vCPU-minutes."]}}